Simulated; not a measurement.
{"formula": "LaNi2Si2", "space_group": "I4/mmm", "property": "surface energy and work function", "of": {"face": "(1 0 3)", "termination": "Ni, with Si at 0.40 Å beneath it as cut"}, "method": {"name": "r²SCAN on a slab", "program": "dft", "known_error": "In our r²SCAN tests, work functions were 0.2 eV too low on average and up to 0.7 (37 faces of 16 crystals), and five elements' mean surface energies within 21% of measurement; compounds' are untested."}, "notes": ["The slab has no spin, so any moment that Ni would take up at the face is left out.", "The surface stress is rough: in our test on one face of a metal, it went from 0.8 to 1.9 N/m with the mesh and the thickness.", "The cut breaks 18.7 La–Ni (3.17 Å), 12.5 La–Si (3.18 Å), 6.2 Ni–Si (2.33 Å) and 3.1 Si–Si (2.63 Å) bonds per nm², for the two new faces together.", "The slab is bare and stoichiometric. A learned potential (PET-OMat) chose its cut and starting positions, from which r²SCAN relaxed it. A reconstruction may have been missed, and no other thickness was tried."], "structure": {"cell": {"a": 4.097, "c": 9.703}, "sites": [["La", "2a", 0, 0, 0], ["Ni", "4d", 0, 0.5, 0.25], ["Si", "4e", 0, 0, 0.3647]], "relaxed_in": "r²SCAN", "starting_structure": "a calculated one from the Materials Project", "slab": {"atoms": 30, "thickness_A": 15.2, "surface_cell": {"a": 4.1, "b": 8.09, "gamma": 104.7}}}, "values": {"surface_energy_J_per_m2": 1.24, "work_function_eV": 3.61, "tensile_surface_stress_averaged_over_directions_N_per_m": 0.0, "outer_atoms_move_out_from_slab_middle_A": {"Ni": -0.41}}, "ground_state": {"method": "r²SCAN", "program": "dft", "energy_above_hull_meV_per_atom": 0, "magnetic_order": "none"}, "run_times": {"this_property": ["The learned potential PET-OMat, first guess at the structure, which DFT may not use (5 atoms): 8 s on 4 vCPUs (AMD EPYC).", "The learned potential PET-OMat, screening and relaxations of candidate slabs, 3 runs (at most 112 atoms): from 28 s (1 face) to 2.3 min (12 faces) on 16 vCPUs, summing to 3.2 min.", "r²SCAN relaxation in a fixed cell, 5 runs (cell with vacuum, 5 steps): from 21 s (15 atoms, 81 k-points) to 67 s (40 atoms, 36 k-points) on 16 vCPUs (Intel Xeon), summing to 3.9 min.", "r²SCAN single point, 6 runs: from 21 s (10 atoms, 1,372 k-points) to 82 s (40 atoms, 84 k-points, cell with vacuum) on 16 vCPUs (Intel Xeon), summing to 5.5 min.", "r²SCAN single point, 4 runs: from 9 s (5 atoms, 14×14×14 k-mesh) to 38 s (15 atoms, 196 k-points, cell with vacuum) on 4 vCPUs (AMD EPYC), summing to 1.8 min.", "Together these used 3.5 vCPU-hours.", "These runs were for 5 cuts of its faces together."]}}